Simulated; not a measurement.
{"formula": "KHC3O2", "space_group": "P2_1/c", "property": "Seebeck coefficient against doping and temperature", "of": {"carriers": "electrons"}, "method": {"name": "Boltzmann equation at a constant relaxation time, on HSE06's bands with spin–orbit coupling, as our own script fitted them to its levels and r²SCAN's", "program": "The DFT code and BoltzTraP2 26.3.1", "known_error": "In our only tests with gaps over 1 eV in r²SCAN, on three oxides and TiCoSb, whose gaps reach 2.2 eV, it fell short of all 14 measured coefficients, typically by a third. Our checks add no k-points between the lines that a note describes, so a value can occasionally be off by several times what they show, above all where many bands cross near an edge, as in a supercell."}, "notes": ["Each mass is that of one parabolic band with as many electrons and the same conductivity or Seebeck coefficient.", "While one sign of carrier conducts, the coefficient depends on how the relaxation time changes with energy, and not on its length. The second set of values has scattering in proportion to the density of states, which in doped crystals missed measurements by more, nearly always falling short, and sometimes had the wrong sign.", "The highest power factor is sought among the dopings of 10¹⁷ to 10²¹ per cm³ that give the coefficient the carriers' own sign, and leave the Fermi level within 0.5 eV of the gap.", "Doping only moves the Fermi level in the static crystal's bands, which is crude at 10²¹ per cm³. Phonon drag and polarons are left out, and whether the crystal can be so doped or so heated isn't calculated.", "The remaining notes are on the crystal's structure and ground state.", "The gap in r²SCAN is typically 20 to 30% too narrow, by our tests."], "caution": "Some of these results are doubtful; see the notes after them.", "values": {"net_doping_per_cm3": [1e+18, 1e+19, 1e+20, 1e+21], "seebeck_coefficient_microvolt_per_K": {"300 K": [-744, -546, -347, -145], "600 K": [-776, -578, -379, -175], "900 K": [-787, -589, -390, -185]}, "seebeck_coefficient_with_scattering_by_density_of_states_microvolt_per_K": {"300 K": [-729, -531, -332, -130], "600 K": [-768, -569, -370, -167], "900 K": [-783, -584, -385, -181]}, "seebeck_coefficient_by_axis_microvolt_per_K": {"best conducting": {"300 K": [-732, -534, -335, -131], "600 K": [-766, -567, -368, -166], "900 K": [-782, -583, -384, -181]}, "second": {"300 K": [-770, -572, -373, -172], "600 K": [-791, -592, -393, -186], "900 K": [-793, -595, -396, -189]}, "third": {"300 K": [null, null, null, null], "600 K": [null, null, null, null], "900 K": [null, null, null, null]}}, "conductivity_over_relaxation_time_1e18_per_ohm_m_s": {"300 K": [0.0029, 0.029, 0.29, 2.5], "600 K": [0.0017, 0.017, 0.17, 1.5], "900 K": [0.0012, 0.012, 0.12, 1.1]}, "conductivity_over_relaxation_time_by_axis_1e18_per_ohm_m_s": {"best conducting": {"300 K": [0.006, 0.06, 0.59, 5.0], "600 K": [0.0033, 0.033, 0.32, 2.8], "900 K": [0.0021, 0.021, 0.21, 1.9]}, "second": {"300 K": [0.0027, 0.027, 0.26, 2.5], "600 K": [0.0019, 0.019, 0.19, 1.7], "900 K": [0.0014, 0.014, 0.13, 1.2]}, "third": {"300 K": [null, null, null, null], "600 K": [null, null, null, null], "900 K": [null, null, null, null]}}, "fermi_level_above_the_conduction_band_bottom_eV": {"300 K": [-0.18, -0.12, -0.06, 0.01], "600 K": [-0.4, -0.28, -0.16, -0.03], "900 K": [-0.63, -0.46, -0.28, -0.09]}, "conductivity_mass_in_electron_masses": {"300 K": [9.7, 9.7, 9.8, 11], "600 K": [16, 16, 16, 18], "900 K": [24, 24, 24, 27]}, "seebeck_mass_in_electron_masses": {"300 K": [7.0, 7.0, 6.9, 5.8], "600 K": [4.5, 4.5, 4.4, 3.8], "900 K": [3.2, 3.2, 3.2, 2.8]}, "highest_power_factor_over_relaxation_time_1e10_W_per_m_K2_s": {"300 K": 5.9, "600 K": 4.8, "900 K": 3.7}, "doping_at_that_power_factor_per_cm3": {"300 K": 6e+20, "600 K": 8e+20, "900 K": 8e+20}, "seebeck_coefficient_at_that_power_factor_microvolt_per_K": {"300 K": -193, "600 K": -199, "900 K": -203}, "gap_of_these_bands_eV": 2.75}, "structure": {"cell": {"a": 3.93, "b": 11.183, "c": 8.36, "beta": 103.4}, "sites": [["K", "4e", 0.2435, 0.1642, 0.46], ["H", "4e", 0.3204, 0.6546, 0.6852], ["C", "4e", 0.3001, 0.6055, 0.4348], ["C", "4e", 0.4025, 0.5894, 0.6053], ["C", "4e", 0.4057, 0.5103, 0.3226], ["O", "4e", 0.1316, 0.6951, 0.367], ["O", "4e", 0.3172, 0.5278, 0.17]], "relaxed_in": "r²SCAN", "starting_structure": "a measured one from the Crystallography Open Database"}, "ground_state": {"method": "r²SCAN", "program": "dft", "energy_above_hull_meV_per_atom": 223, "magnetic_order": "none"}, "notes_on_the_results": {"notes": ["The electrons are so heavy that they may hop rather than move in bands, which the calculation assumes.", "The bands are r²SCAN's, corrected by a fit to HSE06's own levels at 37 k-points. Near the edges the fit misses a point that is left out of it by about 2 meV, on average.", "The bands have a gap of 2.75 eV, against a gap of 2.01 eV in r²SCAN with spin–orbit coupling.", "Within 0.3 eV of their bottom, the conduction bands have minima at Γ (one valley) and at the zone-boundary point k = (0, 0.5, 0) (one valley). Here k is in the reciprocal axes of the conventional cell. Valleys with a barrier of under 15 meV between them count as one. Where two bands cross, the interpolation can make the crossing look like a valley.", "The sums count the calculated bands' states within 1.2 eV of the band edges, with BoltzTraP2's limit on the Fermi function's argument (fd._FD_XMAX) set to 60. For the second set, our script finds the mean squared velocity at each energy in bins of 0.005 meV, on up to eight randomly shifted k-meshes.", "BoltzTraP2 interpolated the bands from 154 k-points that symmetry leaves distinct, and misses further points near the edges by about 1 meV. The crystal's lattice planes lie up to 11.2 Å apart, so each k-point near a band edge was put on a line of 12 across the zone, at right angles to those planes. As a check, the sums were repeated with lines of half as many, and with a Fourier series that is smoother from one line to the next, each time with other random shifts. That changes the given tables of Seebeck coefficients and conductivities by 2% or less, with a coefficient's size taken as at least 86 μV/K and at most 500. Any that it changes by over 5%, or doesn't give, is null, as is an axis's coefficient wherever its conductivity is. So is any mass or power factor that rests on one, or itself changes by over 10%, or whose best doping isn't settled. The values along an axis are null wherever it conducts under 2% as well as the best, since the fit's errors of a few meV can exceed the bands' own dispersion along it.", "The values without an axis are for grains of all orientations side by side. In so low a symmetry the axes are the conductivity's principal ones, which are found anew at each doping and temperature. It can conduct under 5% as well along the third as it does at best, so the coefficient there is of little use."]}, "run_times": {"this_property": ["r²SCAN+SOC single point with band energies, 3 runs (28 atoms, 24 k-points): from 14 s (bands at 7 k-points) to 29 s (bands at 44 k-points) on 16 vCPUs (AMD EPYC), summing to 70 s.", "Gaussian-process model of a hybrid's correction to the bands, 3 runs: 1 s each on 4 vCPUs (Intel Xeon), summing to 3 s.", "HSE06+SOC single point with band energies, 2 runs (28 atoms, 12 k-points, light settings): 2.4 min (bands at 12 k-points) and 2.8 min (bands at 18 k-points) on 16 vCPUs (AMD EPYC).", "r²SCAN+SOC single point with band energies, 2 runs (28 atoms, 24 k-points, bands at 58 k-points): 57 to 84 s each on 16 vCPUs (Intel Xeon).", "BoltzTraP2, band interpolation and Boltzmann transport, 3 runs (28 atoms, 10 bands): from 12 s (88 irreducible k-points) to 17 s (154 irreducible k-points) on 4 vCPUs (AMD EPYC), summing to 44 s.", "BoltzTraP2, band interpolation and search for valleys (28 atoms, 10 bands, 44 irreducible k-points): 2 s on 4 vCPUs (AMD EPYC).", "Together these used 2.4 vCPU-hours."]}}